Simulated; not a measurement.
{"formula": "Ca6GaAl2", "space_group": "Immm", "property": "magnetic ground state among collinear orders", "method": {"name": "r²SCAN", "program": "dft", "known_error": "On metals with no moment on V to Ni or in an f shell in our tests, it told rightly whether a magnet has a net moment or is an antiferromagnet in 4 of 7, gave moments to 7 of 18 that have no magnetic order, and made weak magnets' moments several times too large. Its competing phases and elements may have used any of our builds. Put on one zero, their energies agreed within 0.13 meV per atom in nine of ten, but about one magnetic run in fifty ended in another state."}, "notes": ["The moments are spins alone, and a site's is that within a sphere whose radius is about 0.4 of its atom's shortest bond.", "A label such as Ca1 counts that element's sites, in the structure's order.", "The polarisation is averaged over about 0.1 eV."], "caution": "Some of these results are doubtful; see the notes after them.", "values": {"magnetic_order": "ferromagnetic", "kind_of_order_is_decided_in_this_method": false, "net_moment_μB_per_formula_unit": 0.93, "magnetisation_T": 0.039, "site_moments_μB": {"Ca1": 0.04, "Ca2": 0.05, "Ca3": 0.04, "Ga1": 0.04}, "spin_polarisation_at_fermi_level_percent": 32, "list_of_orders": [{"order": "parallel spins", "energy_meV_per_magnetic_atom": 0}, {"order": "no moments", "energy_meV_per_magnetic_atom": 9.7}]}, "structure": {"cell": {"a": 10.133, "b": 10.328, "c": 10.76}, "sites": [["Ca", "8l", 0, 0.2866, 0.3321], ["Ca", "8m", 0.1924, 0, 0.253], ["Ca", "8n", 0.1754, 0.2648, 0], ["Ga", "2a", 0, 0, 0], ["Ga", "2c", 0.5, 0.5, 0], ["Al", "4e", 0.3608, 0, 0], ["Al", "4j", 0.5, 0, 0.3792]], "relaxed_in": "r²SCAN", "starting_structure": "a calculated one from the Alexandria database"}, "ground_state": {"method": "r²SCAN", "program": "dft", "energy_above_hull_meV_per_atom": 72}, "notes_on_the_results": {"notes": ["By their coarse meshes of k-points, the list's energies can be several meV off.", "The magnetic order is undecided, since a rougher run with opposed spins, which are slight within the atomic spheres, ended near or below parallel spins and wasn't followed up. The values are for the lowest of the other states. DFT often gives a metal weak moments that the real one lacks, so this one's may not be real.", "No state is clearly lower than this one, of those found from eight collinear starts. The list's distances and energies, per magnetic atom, are from rougher runs with fewer k-points, on the structure relaxed from parallel spins. With the two compared states relaxed and with the full k-points, the best other state lies 10.8 meV per magnetic atom higher. One rougher run, whose opposed spins are slight within the atomic spheres, ended 0.6 meV per magnetic atom below parallel spins, and isn't counted among the other states. So parallel spins may lead by less or not at all. The atoms that count as magnetic here are all of the Ca and half of the Ga."]}}